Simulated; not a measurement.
{"formula": "Li3CrO4", "space_group": "Pc", "property": "effective masses", "method": {"name": "r²SCAN+U without spin–orbit coupling or phonons, as the bare bands' conductivity masses, averaged over each edge's carriers at 300 K", "program": "The DFT code and BoltzTraP2 26.3.1"}, "notes": ["A carrier's mass is the harmonic mean over directions.", "The distance to the next band is the least at one k-point, among the states within 0.1 eV of the edge.", "A density-of-states mass is that of one band with both spins which would hold as many carriers.", "The moments are held in their order, which a real crystal may have lost at 300 K. Another order, even of nearly the same energy, can halve or double a heavy mass.", "Values are capped at 50 mₑ. A heavier mass is only rough, and the interpolation's noise can make it far too light.", "These masses can depend strongly on the U, and with the same U two codes differed by a quarter in one of our tests. Real carriers in such a crystal may hop as small polarons, which are left out.", "Coordinates of k are in the reciprocal axes of the conventional cell.", "The remaining notes are on the crystal's structure and ground state.", "r²SCAN+U can choose the wrong magnetic order, or give one to a crystal that really has none.", "With a U, an order of the d orbitals can distort a crystal far more than it really does."], "caution": "Some of these results are doubtful; see the notes after them.", "structure": {"cell": {"a": 4.921, "b": 5.381, "c": 7.972, "beta": 128.1}, "sites": [["Li", "2a", 0, 0.1614, 0], ["Li", "2a", 0.2536, 0.3348, 0.7513], ["Li", "2a", 0.7453, 0.3312, 0.2461], ["Cr", "2a", 0.508, 0.1704, 0.4992], ["O", "2a", 0.1706, 0.3139, 0.2735], ["O", "2a", 0.395, 0.1298, 0.9951], ["O", "2a", 0.6288, 0.3188, 0.7242], ["O", "2a", 0.8549, 0.1785, 0.5006]], "relaxed_in": "r²SCAN+U (U = 1 eV on Cr)", "starting_structure": "a calculated one from the Materials Project"}, "values": {"electron_mass_mₑ": 9.2, "electron_masses_by_direction_mₑ": {"at 12° from the normal to the bc plane": 5.7, "at 12° from c": 7.4, "along b": "over 50"}, "electron_density_of_states_mass_mₑ": 6.6, "effective_density_of_conduction_states_at_300_K_per_cm3": 4.3e+20, "conduction_bottom_at": "zone-boundary point k = (0.5, 0.5, 0)", "distance_to_the_next_conduction_band_of_its_spin_eV": 0.02, "distance_to_the_conduction_bottom_of_the_other_spin_eV": 0.9, "hole_mass_mₑ": 14, "hole_masses_by_direction_mₑ": {"at 12° from [10−1]": 7.2, "at 20° from [101]": 23, "along b": 27}, "hole_density_of_states_mass_mₑ": 7.2, "effective_density_of_valence_states_at_300_K_per_cm3": 4.8e+20, "valence_top_at": "zone-boundary point k = (0, 0.5, 0)", "distance_to_the_next_valence_band_of_its_spin_eV": 0.0, "distance_to_the_valence_top_of_the_other_spin_eV": 2.38}, "ground_state": {"method": "r²SCAN+U", "program": "dft", "energy_above_hull_meV_per_atom": 0, "magnetic_order": "ferromagnetic"}, "notes_on_the_results": {"notes": ["Electrons, whose edge lies at the zone-boundary point k = (0.5, 0.5, 0): 5.67 mₑ at 12° from the normal to the bc plane, 7.38 at 12° from c and 81 along b, with a harmonic mean of 9.25. Their density-of-states mass, that of one band with both spins which would hold as many carriers as all their valleys do, is 6.64 mₑ. At the edge's own wavevector, the next band of its spin lies 0.18 eV higher. Among the states within 0.1 eV of the edge, that vertical distance falls to about 0.02 eV. The other spin's edge lies about 0.90 eV higher.", "The gap of these bands, 0.57 eV, is well under HSE06's, 2.38, but HSE06 can overstate the gaps of such compounds, so either may be the nearer.", "The real crystal may be a metal, without these band edges.", "The remaining notes are on the crystal's structure and ground state.", "The crystal's structure is within 0.1 Å of space group Pmn2_1.", "The crystal's relaxation began in space group Pmn2_1 with 16 atoms in the primitive cell, and didn't keep that symmetry.", "In our tests on oxides of tetravalent or pentavalent Cr, so narrow a gap in r²SCAN with a U was typically a quarter of HSE06's. So it may be several times too narrow, though the only one that we could set against measurement was too wide."], "on_the_method": {"known_error": "We have no test on magnets or on bands as narrow as its electrons' and holes', whose masses depend strongly on the functional and the U, and whose real carriers often hop as small polarons."}}, "run_times": {"this_property": ["r²SCAN+U single point with band energies, 4 runs (16 atoms, 240 k-points, spin-polarised): from 27 s (bands at 98 k-points) to 74 s (bands at 320 k-points) on 16 vCPUs (Intel Xeon), summing to 3.4 min.", "BoltzTraP2, band interpolation and Boltzmann transport (16 atoms, 4 bands, 356 irreducible k-points): 5 s on 4 vCPUs (AMD EPYC).", "Together these used 54 vCPU-minutes."]}}